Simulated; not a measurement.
{"formula": "Mg3Rh", "space_group": "Pmmn", "property": "relaxed structure and formation energy", "method": {"name": "r²SCAN", "program": "dft", "known_error": "On alloys and other crystals with few anions or none in our tests, it missed measured formation enthalpies by 0.05 eV per atom and volumes by 1.5% on average. Its competing phases and elements may have used any of our builds. Put on one zero, their energies agreed within 0.13 meV per atom in nine of ten, but about one magnetic run in fifty ended in another state."}, "notes": ["A learned potential took the relaxation's first steps, and DFT finished it. No distortion of lower symmetry was looked for, except any that an order of spins or orbitals brings, so the crystal may be unstable against one.", "The hull is built from a list of measured and predicted phases of these elements, in the same method. Most of those were relaxed by a learned potential and then loosely by DFT, which in a few left the potential's cell as it was.", "In our tests the cohesive energies of 22 transition metals missed by 0.4 eV per atom on average, and a compound carries its elements' errors in proportion.", "The states at the Fermi level are averaged over about 0.1 eV.", "A label such as Mg1 counts that element's sites, in the structure's order.", "The formation energy is relative to hcp Mg and fcc Rh."], "values": {"formation_energy_eV_per_atom": -0.307, "energy_above_hull_meV_per_atom": 36, "cohesive_energy_eV_per_atom": 2.95, "band_gap_eV": 0.0, "states_at_fermi_level_per_eV_per_atom": 0.4, "unenhanced_sommerfeld_coefficient_mJ_per_K2_per_mol_of_atoms": 0.94, "density_g_per_cm3": 4.21, "volume_Å3_per_atom": 17.34, "magnetic_order": "none", "dimensions_of_bonding": 3, "is_polar": false, "nearest_neighbours_Å": {"Mg–Mg": 2.8, "Mg–Rh": 2.81}, "neighbours": {"Mg1": "8 Mg (2 at 2.80, 4 at 2.93 and 2 at 3.11 Å) and 4 Rh (2 at 2.81 and 2 at 2.91 Å) [anticuboctahedron]", "Mg2": "8 Mg at 2.80 to 3.11 Å and 4 Rh (2 at 2.86, 1 at 2.90 and 1 at 3.00 Å) [anticuboctahedron]", "Rh": "12 Mg at 2.81 to 3.00 Å [anticuboctahedron]"}, "lowest_mixture_of_other_formulas": [{"formula": "Mg2Rh", "space_group": "I4/mmm", "share_of_atoms": 0.575, "formation_energy_eV_per_atom": -0.429, "structure_is_from": "the Materials Project"}, {"formula": "Mg44Rh7", "space_group": "F-43m", "share_of_atoms": 0.425, "formation_energy_eV_per_atom": -0.228, "structure_is_from": "the Materials Project"}], "energy_above_that_mixture_meV_per_atom": 36}, "measured": ["Measured on Mg3Rh (P63cm): volume 18.62 Å³/atom (diffraction)."], "structure": {"origin_choice": 2, "cell": {"a": 4.647, "b": 5.802, "c": 5.146}, "sites": [["Mg", "2a", 0.25, 0.25, 0.1315], ["Mg", "4e", 0.25, 0.5012, 0.6664], ["Rh", "2b", 0.25, 0.75, 0.1772]], "relaxed_in": "r²SCAN", "before_relaxation": {"source": "a calculated one from the Open Quantum Materials Database", "space_group": "Pmmn", "origin_choice": 2, "cell": {"a": 4.679, "b": 5.828, "c": 5.139}, "sites": [["Mg", "2a", 0.25, 0.25, 0.1327], ["Mg", "4e", 0.25, 0.5013, 0.6679], ["Rh", "2b", 0.25, 0.75, 0.1792]]}}, "notes_on_the_results": {"notes": ["Another structure of this formula, a measured one (COD 7222583) in space group P6_3cm, lies 30 meV per atom below the crystal. That structure has a formation energy of −0.337 eV per atom and 18.4 Å³ per atom, and is listed with 24 atoms in its primitive cell. On its own mesh of k-points, that structure's gap is zero in r²SCAN.", "No lower state came from starting with parallel or opposed spins."]}, "run_times": {"relaxation_and_ground_state": ["The learned potential PET-MAD, first guess at the structure, which DFT may not use (8 atoms): 14 s on 4 vCPUs (AMD EPYC).", "r²SCAN single point, 8 runs (8 atoms): from 6 s (240 k-points, light settings) to 25 s (630 k-points) on 4 vCPUs (Intel Xeon), summing to 94 s.", "r²SCAN single point, 4 runs (16 atoms, spin-polarised, light settings): from 9 s to 10 s (both of those: 120 k-points) on 16 vCPUs (Intel Xeon), summing to 39 s.", "r²SCAN relaxation (8 atoms, 256 k-points, 5 steps): 7 s on 16 vCPUs (Intel Xeon).", "r²SCAN single point with band energies (8 atoms, 336 k-points, bands at 270 k-points): 8 s on 16 vCPUs (Intel Xeon).", "Together these used 22 vCPU-minutes."]}}